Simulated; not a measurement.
{"formula": "Y2Ni2Cu", "space_group": "Immm", "property": "optical response and colour of a metal", "method": {"name": "r²SCAN", "program": "dft", "known_error": "In our tests on 21 metals, its reflectance near 633 nm missed the measured one by 4 percentage points in the median, but by 19 to 28 in copper, TiN and AuAl₂, and in an earlier test by 38 in VN."}, "notes": ["The spectrum is that of independent particles, without local fields or spin–orbit coupling. The free electrons' damping isn't calculated, but taken as 0.1 eV. The transitions between bands are smeared by 0.1 eV, and their lifetimes, which would smooth peaks and dips, are left out.", "A reflectance is a flat surface's at normal incidence, and the colour is that of its mirror reflection in daylight. They and ε are means over polarisations. The film is free-standing and has that mean ε, and the sunlight is AM1.5G. The sphere is far smaller than the wavelength, and a value for a range is a mean over photon energy. The dip is the lowest clear local minimum from 390 to 750 nm, and its place is only rough.", "r²SCAN puts the filled d bands of Cu too high, so any transitions from them begin too low, in a true metal by some tenths of an eV.", "The lowest plasmon is taken as the first energy at which ε₁ rises through zero with an ε₂ under 2, or under 5 if that zero is sharp. The strongest peak of energy loss can lie far higher. Over 8 eV ε₁ often grazes zero, so the plasmon can be many eV wide, and another zero could have counted. Its energy hasn't been tested against measurement."], "structure": {"cell": {"a": 4.148, "b": 5.281, "c": 8.106}, "sites": [["Y", "4i", 0, 0, 0.2973], ["Ni", "4g", 0, 0.2673, 0], ["Cu", "2b", 0, 0.5, 0.5]], "relaxed_in": "r²SCAN", "starting_structure": "a calculated one from the Alexandria database"}, "values": {"unscreened_plasma_energy_of_free_electrons_eV": 3.49, "least_unscreened_plasma_energy_over_polarisations_eV": 2.74, "polarisation_of_plasmon_and_onset": "along a", "lowest_plasmon_eV": 12.9, "interband_onset_eV": null, "reflectance_percent": {"450 nm": 58, "550 nm": 54, "633 nm": 54, "650 nm": 53}, "permittivity_at_633_nm": {"ε1": -0.29, "ε2": 21}, "dip_in_reflectance": {"wavelength_nm": 660, "reflectance_percent": 53}, "interband_ε2": {"0.5 eV": 63, "0.75 eV": 52, "1 eV": 33, "1.25 eV": 28, "1.5 eV": 22, "2 eV": 21, "3 eV": 13, "5 eV": 5.6}, "plasmonic_quality_−ε1/ε2_at_633_nm": 0.01, "colour_CIELAB": {"L*": 79, "a*": 0, "b*": -3, "C*": 3}, "sunlight_absorbed_by_an_opaque_piece_percent": 40, "daylight_through_a_10_nm_film_percent": 22, "width_of_hyperbolic_range_eV": 0.0, "absorption_of_a_small_sphere_in_water_um2_per_um3": {"400 to 700 nm": 15, "700 to 1350 nm": 5.8}, "mean_interband_ε2_from_800_to_2500_nm": 38}, "ground_state": {"method": "r²SCAN", "program": "dft", "energy_above_hull_meV_per_atom": 0, "magnetic_order": "none"}, "notes_on_the_results": {"notes": ["The free electrons' plasma energy is 3.49 eV (4.5 along a, 3.0 along b and 2.7 along c). The plasmon is given for light polarised along a, where the crystal conducts best. That polarisation's ε₁ first rises through zero at 1.90 eV, but with an ε₂ of 16 that is too damped to count as a plasmon. The lowest zero that is sharp, or has little loss, is the plasmon at 12.90 eV.", "For light polarised along a, the ε₂ of the transitions between bands is already over 1 at 0.3 eV, the lowest energy that is looked at, so no onset is given. A clear window, in which it stays under 1 just above the plasmon, is looked for only where the plasmon lies under 5 eV.", "At 633 nm, by axis, ε is 0.41 + 18i along a, −2.8 + 28i along b and 1.5 + 17i along c. Depending on the polarisation, it reflects 52% along a, 61% along b and 49% along c, a contrast of 12 points.", "The absorption of a small sphere of it in water has no strong, clear peak between 0.5 and 5 eV, but rises to 95 μm² per μm³ by 5 eV. The sphere's plasmon needs ε₁ near −3.5 and a small ε₂.", "From 0.94 eV to 2.81 eV, ε₁ is negative for one polarisation and positive for another, and that is the widest of several such stretches. But to count as hyperbolic it has to be larger in size than ε₂ in both, and no such range is 0.05 eV wide. Within that stretch it comes nearest at 2.48 eV, where ε is −7.0 + 16i along a, −10 + 19i along b and 6.0 + 16i along c."]}, "run_times": {"this_property": ["r²SCAN single point with independent-particle optics (5 atoms, 768 k-points, 47 empty bands): 16 min on 4 vCPUs (AMD EPYC)."]}}